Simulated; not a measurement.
{"formula": "Zr2WO4(PO4)2", "space_group": "Pbcn", "property": "point defect", "of": {"defect": "interstitial H"}, "method": {"name": "r²SCAN supercell at one k-point, searched from several starting structures in PBEsol, corrected for its size, and set against HSE06's band edges", "program": "VASP 6.6.1, with our DFT code for the band edges and the permittivity, and pydefect 0.10.1 for the correction"}, "notes": ["Charges from +1 to −1 were calculated, in a supercell of 68 atoms whose images lie 9.2 Å apart. There, at one mean-value k-point, away from Γ, VASP relaxed eleven defect structures with PBEsol, and then, with r²SCAN, the best at each charge that the defect held. A relaxation stops, often at its first step in the second functional, once it is predicted to gain under 4 meV more in the first or 8 meV in the second, and that gain is counted. One that runs out of steps may have up to 50 meV left. The size correction (after Kumagai and Oba) uses a static permittivity of 8.0 to 9.4 by axis.", "The remaining notes are on the crystal's structure and ground state.", "In a wide-gap oxide of Ti, V, Nb, Ta, Mo or W, the gap in r²SCAN is typically 0 to 15% below the measured edge of absorption, by our tests."], "caution": "Some of these results are doubtful; see the notes after them.", "values": {"host_band_gap_eV": 5.28, "stable_charges": [1, 0, -1], "transition_levels": [{"charges": "+1/0", "above_valence_band_eV": 3.9, "below_conduction_band_eV": 1.38, "kind": "electron localised at the defect"}, {"charges": "0/-1", "above_valence_band_eV": null, "below_conduction_band_eV": null}], "formation_energy_with_fermi_level_at_valence_band_top_eV": {"+1": -2.23, "0": 1.67, "-1": 5.92}, "formation_energy_with_fermi_level_in_mid_gap_eV": 0.41, "growth_for_these_energies": {"favours_the_defect": "most", "chemical_potentials_from_elements_at_0_K_eV": {"H": -0.71}, "in_equilibrium_with": ["H₂ gas at 1000 K and 1 bar"]}, "unpaired_electrons": {"+1": 0, "0": 1, "-1": 0}, "capture_of_a_carrier": {"charge_before": 0, "captures": "hole", "zero_phonon_line_eV": 3.9, "relaxation_energy_eV": 1.42, "mean_phonon_energy_meV": 94, "huang_rhys_factor": 15.1, "classical_barrier_to_nonradiative_capture_eV": 1.09, "emission_peak_if_radiative_eV": 2.48, "emission_width_at_300_K_eV": 0.88}}, "structure": {"cell": {"a": 12.385, "b": 9.23, "c": 9.407}, "sites": [["Zr", "8d", 0.1307, 0.226, 0.0479], ["W", "4c", 0, 0.5384, 0.25], ["P", "8d", 0.1433, 0.1169, 0.3947], ["O", "8d", 0.0279, 0.1698, 0.4168], ["O", "8d", 0.0701, 0.3503, 0.8727], ["O", "8d", 0.0939, 0.4263, 0.1602], ["O", "8d", 0.1517, 0.0449, 0.9289], ["O", "8d", 0.1764, 0.1412, 0.239], ["O", "8d", 0.2192, 0.2008, 0.4935]], "relaxed_in": "r²SCAN", "starting_structure": "a calculated one from the Materials Project"}, "ground_state": {"method": "r²SCAN", "program": "our DFT code", "energy_above_hull_meV_per_atom": 5, "magnetic_order": "none"}, "notes_on_the_results": {"notes": ["Aligned by the mean electrostatic potential, HSE06's valence-band top lies 0.78 eV below r²SCAN's, and its conduction-band bottom 0.36 eV above r²SCAN's, whose gap is 4.14 eV with the supercell's settings. These values leave out spin–orbit coupling, which narrows the ground state's gap by 0.02 eV. Unless it is said below, a deep level stays put while those edges move, so its depth changes by that edge's shift.", "At the level (+1/0) the electron is localised on a single W (one with 4 O neighbours). Its energy is taken from the orbital that it fills, in the distorted cell with that orbital empty, since r²SCAN would spread it out, and moves with the conduction-band bottom from r²SCAN to HSE06. The level (0/−1) isn't settled, since if the localised electron comes out too deep, it comes out too near the conduction band. The crossing (+1/−1) doesn't depend on that, and lies 4.07 eV above the valence-band top.", "At a charge of +1, it has 1 O at 1.01 Å. At a charge of −1, it has 1 W at 1.72 Å. At a charge of 0 the defect has the localised electron. 68% of its orbital is on one W, with 8% on one O nearby. The W's 4 bonds to O, of 1.77 to 1.82 Å, lengthen by between 0.04 and 0.08 Å.", "At a charge of 0 the defect can capture a hole from the valence-band top, which frees 3.90 eV. The atoms then move, by 2.8 amu^½ Å in mass-weighted distance, and give 1.42 eV to phonons, so the emission peaks at 2.48 eV. Of that relaxation, 0.35 eV is the correction for the cell's size, mostly for the ions' polarisation beyond it. The motion and its forces are only those within the cell. By the forces that set off that motion, the phonons' mean energy is 94 meV, and so the Huang–Rhys factor is 15. That makes the band 0.86 eV wide at half its height in the cold, and 0.88 eV at 300 K. The two states' parabolas cross 1.1 eV up, which is the classical barrier to capture without light. Any error in HSE06's gap passes into these energies. Stiff modes rule the phonons' mean energy, so the Huang–Rhys factor is a lower bound. The hole is taken from its band's edge, though by this method it first traps itself in this crystal, by 0.88 eV, which would lower the zero-phonon line by as much. In our tests in GaN, this method's emission peaks were 0.15 to 0.9 eV too low.", "By this method an electron also traps itself in the perfect crystal, by 0.84 eV, so no more than the rest of its depth binds it to the defect.", "These numbers aren't settled, and are only for information. Counted from the valence-band top, the runs put the level (0/−1) at 4.25 eV.", "H₂ is taken as no richer than at 1000 K and 1 bar, and all else is at 0 K. Steam and hydrogen's other gaseous compounds are counted only as solids at 0 K, so in a crystal that hydrogen reduces easily the true formation energy is higher. With the Fermi level less than 2.23 eV above the valence-band top its energy is below zero, so it would form until it had pushed the Fermi level back.", "The charge 0 is stable by only 0.18 eV, which is within this method's error, so it may not be stable at all. Only its likeliest places were calculated, so a lower one may have been missed. Only the nearest neighbours are listed, so longer bonds may be left out. In such a compound of W, HSE06's gap may be too wide as well as too narrow, and the levels' depths err with it. The edges' error also passes into the formation energies of charged states, and of those with a shallow or localised carrier."], "on_the_method": {"known_error": "This sort of defect wasn't checked systematically, but donors' levels deeper than 0.1 eV were 0.4 eV from measured ones on average, and anion vacancies' 0.6 eV; formation energies were 0.5 eV off for Schottky and Frenkel pairs, nearly all in halides, and a like calculation of neutral oxygen vacancies was 0.8 eV off."}}, "run_times": {"this_property": ["Our DFT code, HSE06 single point with band energies (68 atoms, 4 k-points, bands at 3 k-points): 6.5 min on 32 vCPUs (AMD EPYC).", "Our DFT code, r²SCAN single point with band energies (68 atoms, 24 k-points, bands at 4 k-points): 24 s on 16 vCPUs (AMD EPYC).", "Our DFT code, r²SCAN DFPT Γ-point phonons, permittivity and Born charges with their ground state (68 atoms, 8 k-points, further k-points of its own for the field's response): 4.9 min on 16 vCPUs (AMD EPYC).", "pydefect, finite-size charge corrections, 19 runs: 2 to 4 s each on 4 vCPUs (AMD EPYC), summing to 55 s.", "Its runs, timed or not, include those on the perfect crystal, and any on an element, but not those behind its hull of competing phases."]}}